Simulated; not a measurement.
{"formula": "ScSb3S6", "space_group": "P2_1/m", "property": "Mössbauer parameters", "of": {"nucleus": "121Sb"}, "method": {"name": "r²SCAN+rVV10", "program": "dft", "known_error": "In our tests its isomer shifts missed 16 measured ones by 0.5 mm/s on average, and its quadrupole couplings missed 83 measured ones of various elements, three of them Sb's, by 10% in the median."}, "notes": ["The parameters are for atoms at rest. Velocities are for the γ ray of 37.13 keV. The coupling is eQVzz, for the ground level's tabulated quadrupole moment Q of −543 mb (Stone, IAEA, INDC(NDS)-0833, 2021). A site's number counts its element's sites in the structure's order.", "The isomer shift is against InSb, from the density at the nucleus by a straight line that is fitted to the measured shifts of 16 sites. In our tests that line put InSb itself at +0.47 mm/s, and not at zero. How well it ranks similar crystals hasn't been tested.", "Spin–orbit coupling is left out, which can move the gradients at and beside Sb. In our tests it moved some heavy elements' by next to nothing, and Bi's in Bi₂Se₃ by over half.", "The remaining notes are on the crystal's structure and ground state.", "Without spin–orbit coupling, a narrow gap in r²SCAN+rVV10 of a compound of Sb, Te, Hg or Tl can be too wide as well as too narrow."], "structure": {"cell": {"a": 10.998, "b": 3.721, "c": 11.532, "beta": 97.74}, "sites": [["Sc", "2e", 0.1814, 0.25, 0.0227], ["Sb", "2e", 0.3367, 0.25, 0.4043], ["Sb", "2e", 0.5734, 0.25, 0.1648], ["Sb", "2e", 0.9869, 0.25, 0.7122], ["S", "2e", 0.1138, 0.25, 0.4342], ["S", "2e", 0.2728, 0.25, 0.7954], ["S", "2e", 0.6306, 0.25, 0.4496], ["S", "2e", 0.6298, 0.25, 0.9667], ["S", "2e", 0.7981, 0.25, 0.8036], ["S", "2e", 0.9544, 0.25, 0.1003]], "relaxed_in": "r²SCAN+rVV10", "starting_structure": "a calculated one from the Alexandria database"}, "values": {"sites": {"Sb1": {"isomer_shift_mm_per_s": -5.35, "quadrupole_coupling_mm_per_s": 9.23, "Vzz_1e21_V_per_m2": -21.1, "asymmetry": 0.36, "Vzz_axis": "at 58° to its shortest bond (to S)"}, "Sb2": {"isomer_shift_mm_per_s": -4.76, "quadrupole_coupling_mm_per_s": 11.74, "Vzz_1e21_V_per_m2": -26.8, "asymmetry": 0.2, "Vzz_axis": "at 33° to its shortest bond (to S)"}, "Sb3": {"isomer_shift_mm_per_s": -6.39, "quadrupole_coupling_mm_per_s": 11.16, "Vzz_1e21_V_per_m2": -25.5, "asymmetry": 0.11, "Vzz_axis": "towards a neighbouring S"}}, "mean_isomer_shift_mm_per_s": -5.5}, "ground_state": {"method": "r²SCAN+rVV10", "program": "dft", "energy_above_hull_meV_per_atom": 50, "magnetic_order": "none"}, "notes_on_the_results": {"notes": ["By Löwdin's projections, Sb1's valence shell holds 1.85 s and 2.41 p electrons, of which the p orbital along the axis of Vzz holds 0.93 electrons, and the two across it 0.74 each on average; Sb2's valence shell holds 1.81 s and 2.46 p electrons, of which the p orbital along the axis of Vzz holds 0.97 electrons, and the two across it 0.74 each on average; Sb3's valence shell holds 1.87 s and 2.36 p electrons, of which the p orbital along the axis of Vzz holds 0.89 electrons, and the two across it 0.73 each on average. These counts move charge from anions to cations, so they compare only between sites with like neighbours, and to about 0.03 electron. In our tests such counts followed large changes of a gradient, but not always those of about 10%. In a few test crystals an s electron was worth about −19 mm/s of shift, and a p electron +1."]}, "run_times": {"this_property": ["r²SCAN+rVV10 single point with electric field gradients (20 atoms, 90 k-points): 11 s on 16 vCPUs (AMD EPYC).", "r²SCAN+rVV10 single point (20 atoms, 90 k-points): 15 s on 16 vCPUs (AMD EPYC).", "Together these used 6.9 vCPU-minutes."]}}